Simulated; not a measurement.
{"formula": "MgRu2O6", "space_group": "P321", "property": "phonon spectrum", "method": {"name": "harmonic phonons by finite displacements in r²SCAN", "program": "The DFT code for the forces and phonopy 4.13 for the dynamical matrices, with our own scripts for the force constants, their interpolation and the sums", "known_error": "In our tests on crystals that r²SCAN makes magnetic metals, the highest optical frequency at Γ, without any longitudinal shift, was typically 4% from the measured one and at worst 19% (12 crystals), but it gave a stable ferromagnet (hcp Co) a large imaginary mode in two programs. Those tests had phonopy's usual interpolation, and not this one, which hasn't been tested against measurement. It's least sure for the softest sound waves, which it can make too stiff or too soft, and so for the displacements, above all in layers, chains or molecules."}, "notes": ["The force constants are from frozen waves at 4 distinct wavevectors, on a superlattice that is at least 8 Å across.", "The electrons are smeared by 0.15 eV, which weakens any anomaly that comes from the Fermi surface.", "On a superlattice under 10 Å across the displacements may be off by 5% or more, since it has few of the long waves on which they rest.", "The sums over the modes are given whether or not the crystal survives to each temperature, and leave out anharmonicity, thermal expansion, the electrons' part and the spins' part.", "The forces are those of its calculated ferrimagnetic order at 0 K.", "The k-points can move a metal's low modes far: in our tests a denser mesh raised one by half in one metal, and made a large imaginary one real in another.", "The spectrum is that of this magnetic state, and weak moments that the real metal lacks could hide an instability.", "An instability that the Fermi surface causes between the calculated wavevectors could be missed, as could a weak one to a uniform strain.", "The Debye temperature is that of a Debye spectrum with the same mean frequency, and can lie far from the usual one, which rests on the sound waves.", "The remaining notes are on the crystal's structure and ground state.", "Without a U, r²SCAN can turn an insulating oxide or halide with moments into a metal.", "r²SCAN can give a metal moments that are too large, or that the real one lacks, and can choose the wrong order."], "caution": "Some of these results are doubtful; see the notes after them.", "values": {"has_imaginary_modes": false, "highest_frequency_cm-1": 726, "optical_frequencies_at_gamma_cm-1": [154, 154, 170, 170, 178, 178, 188, 188, 188, 201, 201, 230, 235, 263, 273, 273, 287, 290, 300, 300, 313, 315, 315, 320, 320, 328, 360, 365, 365, 367, 367, 378, 378, 380, 383, 391, 391, 397, 397, 403, 403, 427, 431, 431, 436, 436, 457, 461, 462, 462, 479, 504, 504, 505, 515, 516, 516, 526, 526, 531, 544, 544, 558, 560, 560, 577, 577, 581, 588, 615, 615, 620, 627, 686, 686, 686, 686, 722], "frequencies_at_zone_boundary_cm-1": {"M": [95, 95, 110, 115, 131, 152, 162, 162, 187, 196, 203, 213, 220, 233, 241, 246, 247, 250, 255, 268, 270, 279, 286, 294, 311, 312, 314, 325, 334, 340, 359, 366, 366, 366, 378, 379, 381, 389, 394, 396, 400, 412, 415, 425, 430, 436, 441, 447, 447, 448, 450, 461, 465, 471, 481, 493, 494, 515, 525, 528, 532, 532, 536, 541, 554, 554, 563, 572, 580, 592, 600, 603, 617, 618, 622, 640, 640, 665, 702, 712, 713], "L": [133, 140, 147, 153, 157, 159, 179, 179, 183, 190, 191, 193, 206, 213, 218, 238, 242, 242, 274, 276, 282, 309, 313, 318, 319, 321, 322, 330, 330, 339, 347, 355, 356, 356, 364, 365, 376, 383, 395, 396, 407, 409, 415, 415, 432, 436, 444, 448, 451, 454, 455, 469, 469, 474, 481, 490, 499, 505, 512, 516, 521, 524, 527, 531, 543, 546, 556, 573, 577, 594, 595, 608, 619, 631, 631, 688, 692, 692, 699, 701, 704], "A": [145, 145, 154, 154, 164, 171, 171, 176, 192, 192, 192, 202, 202, 219, 219, 219, 228, 230, 270, 275, 276, 299, 299, 308, 308, 321, 321, 323, 326, 326, 345, 345, 345, 365, 378, 378, 391, 394, 394, 415, 415, 417, 417, 417, 424, 424, 429, 454, 454, 460, 460, 475, 475, 485, 485, 494, 494, 501, 503, 503, 504, 522, 522, 536, 536, 548, 548, 587, 595, 611, 611, 614, 614, 620, 636, 681, 687, 695, 695, 704, 704]}, "dispersion_cm-1": {"(ζ, 0, 0)": {"ζ = 0": [0, 0, 0, 154, 154, 170, 170, 178, 178, 188, 188, 188, 201, 201, 231, 235, 263, 273, 273, 287, 290, 300, 300, 313, 315, 315, 320, 320, 328, 360, 365, 365, 367, 367, 377, 377, 380, 383, 391, 391, 397, 397, 403, 403, 427, 431, 431, 436, 436, 457, 461, 462, 462, 479, 503, 503, 505, 515, 516, 516, 526, 526, 531, 544, 544, 558, 560, 560, 577, 577, 581, 588, 615, 615, 620, 627, 686, 686, 686, 686, 722], "ζ = 1/4*": [49, 60, 88, 132, 139, 156, 165, 181, 187, 191, 193, 201, 204, 216, 240, 249, 259, 262, 271, 273, 276, 288, 290, 303, 313, 315, 317, 323, 327, 351, 362, 367, 368, 371, 373, 378, 380, 387, 391, 392, 402, 407, 409, 414, 427, 430, 438, 441, 446, 453, 456, 460, 466, 471, 488, 494, 508, 515, 519, 524, 525, 528, 538, 543, 548, 557, 564, 566, 577, 586, 591, 594, 611, 614, 621, 625, 670, 673, 697, 700, 720], "ζ = 1/2": [95, 95, 110, 115, 131, 152, 162, 162, 187, 196, 203, 213, 220, 233, 241, 246, 247, 250, 255, 268, 270, 279, 286, 294, 311, 312, 314, 325, 334, 340, 359, 366, 366, 366, 378, 379, 381, 389, 394, 396, 400, 412, 415, 425, 430, 436, 441, 447, 447, 448, 450, 461, 465, 471, 481, 493, 494, 515, 525, 528, 532, 532, 536, 541, 554, 554, 563, 572, 580, 592, 600, 603, 617, 618, 622, 640, 640, 665, 702, 712, 713]}, "(ζ, ζ, 0)": {"ζ = 0": [0, 0, 0, 154, 154, 170, 170, 178, 178, 188, 188, 188, 201, 201, 231, 235, 263, 273, 273, 287, 290, 300, 300, 313, 315, 315, 320, 320, 328, 360, 365, 365, 367, 367, 377, 377, 380, 383, 391, 391, 397, 397, 403, 403, 427, 431, 431, 436, 436, 457, 461, 462, 462, 479, 503, 503, 505, 515, 516, 516, 526, 526, 531, 544, 544, 558, 560, 560, 577, 577, 581, 588, 615, 615, 620, 627, 686, 686, 686, 686, 722], "ζ = 1/3*": [106, 107, 107, 123, 126, 126, 182, 182, 183, 199, 199, 199, 236, 236, 236, 239, 239, 239, 265, 265, 267, 284, 284, 291, 311, 311, 313, 329, 334, 334, 363, 363, 367, 369, 377, 377, 385, 388, 388, 400, 400, 417, 420, 431, 431, 438, 438, 444, 451, 451, 451, 455, 464, 464, 489, 489, 491, 522, 522, 526, 535, 535, 535, 544, 552, 552, 569, 574, 574, 598, 598, 603, 615, 615, 620, 646, 648, 648, 710, 710, 710], "ζ = 1/2": [95, 95, 110, 115, 131, 152, 162, 162, 187, 196, 203, 213, 220, 233, 241, 246, 247, 250, 255, 268, 270, 279, 286, 294, 311, 312, 314, 325, 334, 340, 359, 366, 366, 366, 378, 379, 381, 389, 394, 396, 400, 412, 415, 425, 430, 436, 441, 447, 447, 448, 450, 461, 465, 471, 481, 493, 494, 515, 525, 528, 532, 532, 536, 541, 554, 554, 563, 572, 580, 592, 600, 603, 617, 618, 622, 640, 640, 665, 702, 712, 713]}, "(0, 0, ζ)": {"ζ = 0": [0, 0, 0, 154, 154, 170, 170, 178, 178, 188, 188, 188, 201, 201, 231, 235, 263, 273, 273, 287, 290, 300, 300, 313, 315, 315, 320, 320, 328, 360, 365, 365, 367, 367, 377, 377, 380, 383, 391, 391, 397, 397, 403, 403, 427, 431, 431, 436, 436, 457, 461, 462, 462, 479, 503, 503, 505, 515, 516, 516, 526, 526, 531, 544, 544, 558, 560, 560, 577, 577, 581, 588, 615, 615, 620, 627, 686, 686, 686, 686, 722], "ζ = 1/4*": [95, 106, 132, 152, 157, 157, 158, 160, 169, 191, 198, 202, 208, 209, 237, 248, 249, 250, 261, 274, 287, 288, 307, 312, 320, 321, 327, 327, 340, 347, 349, 361, 363, 367, 371, 377, 388, 391, 393, 399, 402, 416, 417, 418, 426, 428, 433, 444, 453, 461, 468, 474, 481, 483, 488, 488, 502, 505, 506, 506, 512, 520, 536, 541, 544, 544, 550, 557, 584, 593, 593, 598, 611, 617, 624, 632, 686, 692, 693, 699, 726], "ζ = 1/2": [145, 145, 154, 154, 164, 171, 171, 176, 192, 192, 192, 202, 202, 219, 219, 219, 228, 230, 270, 275, 276, 299, 299, 308, 308, 321, 321, 323, 326, 326, 345, 345, 345, 365, 378, 378, 391, 394, 394, 415, 415, 417, 417, 417, 424, 424, 429, 454, 454, 460, 460, 475, 475, 485, 485, 494, 494, 501, 503, 503, 504, 522, 522, 536, 536, 548, 548, 587, 595, 611, 611, 614, 614, 620, 636, 681, 687, 695, 695, 704, 704]}}, "density_of_states": {"bin_width_cm-1": 40, "percent_of_modes": [0, 0, 2, 5, 7, 6, 6, 6, 7, 10, 8, 9, 8, 8, 5, 6, 2, 4, 0]}, "mean_frequency_cm-1": 403, "mean_frequency_by_element_cm-1": {"Mg": 360, "Ru": 250, "O": 461}, "debye_temperature_of_the_mean_frequency_K": 772, "widest_gap_cm-1": 0, "zero_point_energy_meV_per_atom": 74.9, "vibrational_free_energy_meV_per_atom": {"50 K": 75, "100 K": 74, "200 K": 69, "298 K": 57, "600 K": -14, "1000 K": -162}, "vibrational_entropy_J_per_K_mol_atoms": {"50 K": 0.4, "100 K": 2.2, "200 K": 8.4, "298 K": 14.7, "600 K": 29.3, "1000 K": 41.4}, "isochoric_heat_capacity_J_per_K_mol_atoms": {"50 K": 1.1, "100 K": 5.0, "200 K": 13.3, "298 K": 18.1, "600 K": 22.9, "1000 K": 24.2}, "isochoric_specific_heat_at_298_K_J_per_g_K": 0.506, "mean_on_site_force_constant_N_per_m": {"Mg": 206, "Ru": 454, "O": 218}, "rms_displacement_along_one_axis_at_298_K_Å": {"Mg": 0.066, "Ru": 0.048, "O": 0.066}, "rms_displacement_along_one_axis_at_0_K_Å": {"Mg": 0.047, "Ru": 0.029, "O": 0.051}, "rms_displacement_by_axis_at_298_K_Å": {"Mg": {"c": 0.075, "perpendicular to c": 0.061}, "Ru": {"c": 0.049, "perpendicular to c": 0.048}, "O": {"c": 0.068, "perpendicular to c": 0.065}}}, "structure": {"cell": {"a": 8.559, "c": 4.312}, "sites": [["Mg", "1a", 0, 0, 0], ["Mg", "2d", "1/3", "2/3", 0.4974], ["Ru", "3e", 0.3438, 0, 0], ["Ru", "3f", 0.6775, 0, 0.5], ["O", "6g", 0.1029, 0.5583, 0.2504], ["O", "6g", 0.1107, 0.2307, 0.2436], ["O", "6g", 0.2157, 0.4357, 0.7435]], "relaxed_in": "r²SCAN", "starting_structure": "a calculated one from the Alexandria database"}, "ground_state": {"method": "r²SCAN", "program": "dft", "energy_above_hull_meV_per_atom": 52, "magnetic_order": "ferrimagnetic"}, "notes_on_the_results": {"notes": ["For the interpolation, each force constant is shared among its pair's periodic images, with weights that fall as the seventh power of their distance, and the shares are then adjusted to meet Born and Huang's conditions of rotational invariance and zero stress. That leaves the modes at the superlattice's own wavevectors as they were calculated.", "The zone's boundary is listed only where a wave doubles the cell. The softest mode there has 67% of its kinetic energy on Ru and 26% on O, and moves the atoms mostly perpendicular to c.", "The spectrum has no gap wider than 6 cm⁻¹.", "It's calculated as a metal, without LO–TO splitting, so if the real crystal has a gap, the top of each band of modes may be too low.", "The dispersion's lines are in the reciprocal axes of the conventional cell, and run from Γ up to the wave that doubles the primitive cell. A point with * is interpolated, which is least sure for the lowest branches, and can make a real mode imaginary, or an imaginary one real. On a superlattice under 10 Å across, a low mode with * can be off by half or more, as one was in our test of HfVGe.", "The remaining notes are on the crystal's structure and ground state.", "The crystal lies 52 meV per atom above another structure of this formula, one from OQMD in space group P4_2/mnm.", "Its opposed Ru moments are equal, as in an antiferromagnet, and it counts as ferrimagnetic only because no symmetry relates their sites.", "The ground state leaves out spin–orbit coupling, which is strong on Ru, and can change or remove the moments, and with them the order and any gap."]}, "run_times": {"this_property": ["r²SCAN single point, 129 runs (spin-polarised): from 74 s (27 atoms, 216 k-points) to 5.1 min (54 atoms, 108 k-points) on 16 vCPUs (AMD EPYC), summing to 6.0 h.", "phonopy, phonon spectrum and thermal properties from given force constants (27 atoms): 3 s on 4 vCPUs (AMD EPYC).", "phonopy, phonon spectrum and thermal properties from given force constants (27 atoms): 6 s on 1 vCPU (Intel Xeon).", "phonopy, phonon density of states from given force constants (27 atoms): 2 s on 1 vCPU (Intel Xeon).", "phonopy, phonon dispersion from given force constants (27 atoms): 1 s on 1 vCPU (Intel Xeon).", "Together these used 95 vCPU-hours."]}}